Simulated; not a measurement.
{"material": "ScH₂ on GaN(0001)", "family": "contacts to nitride semiconductors", "design": {"semiconductor": "GaN", "face": "(0001)", "contact": "ScH2"}, "name": "ScH₂ on GaN(0001)", "semiconductor": "GaN", "semiconductor_face": "(0001)", "contact": "ScH2", "contact_structure": "relaxed from COD 9009038", "contact_space_group": "Fm-3m", "spin": "none, so any magnetic order is left out", "terminating_element": null, "segregated_element": null, "method": "Periodic cells of alternating semiconductor and contact, each with two interfaces and its own orientation of the contact, which takes the strain. The learned potential PET-MAD chose each cell's endings and arrangement. Our DFT code then relaxed all but the semiconductor's middle in r²SCAN (PAW, 480 eV). A barrier joins r²SCAN's Fermi level to the bulk's HSE06 band edges through the electrostatic potential in that middle, with spin–orbit coupling in the valence edge. It is the named face's, and the interface energy is the mean of that face's and the opposite one's. The interface energy is against the bulk semiconductor and the strained contact, whose strain energy is the learned potential's, at the chemical potentials given, which are in the middle of any range that is left free, and against the pure element for any added atoms. That with no reservoir has each cell at the potentials that favour it least, of those that the two crystals allow. A relaxation has settled once its forces are under 0.12 eV/Å and the next step promises under 0.03 eV, or once they are under 0.35 eV/Å and two steps have gained under 0.03 eV.", "check_against_measurements": {"summary": "This method failed its comparison with measurements on such contacts. Against published electron barriers of 13 contacts on GaN and AlN, it was 1.16 eV off (root mean square), though studies of n-type and p-type layers differ by more than that among themselves. Within one study, the difference between two contacts was 1.00 eV off, which is worse than the 0.42 eV of predicting none. AlGaN₂, BN, most compounds and interface energies are unchecked. That comparison came before the search was made to favour stoichiometric faces, and a rerun of most of its cases was still worse than predicting none. The calculated gaps of GaN and AlN are 3.15 and 5.61 eV, against a measured 3.43 (Liu et al., MRS Proceedings) and 6.02 (Physical Review B 82, 075208, 2010). So these values are this method's, and aren't known to be a real contact's.", "properties": {}}, "notes": ["with one cell, the barrier is that of the arrangement found, and another search could give a different one", "on this polar face the barrier is rough, as the potential's slope in the semiconductor's middle is followed in a straight line to the face", "every interface is clean and at 0 K; the search lets the outer 3 to 4 Å of each crystal mix, which for a reactive metal can take up most or all of the contact, as that may be only 11 Å thick", "the search is short and can miss the lowest arrangement, and the barriers have no image lowering or band bending", "the k-mesh is shifted to leave out the zone's centre, so states at a band's very edge aren't sampled; a negative barrier means that the Fermi level lies in the band, and its size is rough", "VASP supplied the band edges' small steps from the k-mesh to the true extrema, and the spin–orbit shift", "in choosing the cells, any more or less N than a stoichiometric face has was priced at whichever end of the semiconductor's range of chemical potentials favours it least", "the search could add or remove outer atoms, so the element that meets the contact needn't be the one that usually ends this face"], "caution": "Some of these results are doubtful; see the notes after them.", "electron_barrier_eV": 0.5, "hole_barrier_eV": 2.65, "hse06_band_gap_eV": 3.15, "interface_energy_J_per_m2": 0.41, "interface_energy_with_no_reservoir_J_per_m2": 1.87, "values_are": "means over the cells", "cells_without_a_result": 0, "barrier_standard_error_eV": 0.27, "barrier_standard_error_is": "from the 0.27 eV by which such a contact's cells usually scatter", "chemical_potentials_against_the_elements_eV": {"Ga": -0.65, "N": -0.65, "Sc": -1.14, "H": -0.57}, "cells": [{"contact_face": "(111)", "contact_strains_percent": [-5.3, -5.3], "area_angstrom2": 26.4, "formula": "H27Ga24N27Sc16", "electron_barrier_eV": 0.5, "hole_barrier_eV": 2.65, "interface_energy_J_per_m2": 0.41, "rough_electron_barrier_at_the_opposite_face_eV": -0.56, "depth_of_the_deepest_atom_whose_bonding_differs_from_the_bulks_angstrom": 5.1, "k_mesh": [6, 6, 1], "largest_force_eV_per_angstrom": 0.311, "relaxation_settled": true, "thickest_mixed_layer_angstrom": 1.2, "contact_atoms": 43, "contact_atoms_over_3.6_angstrom_from_the_semiconductors": 27, "structure_from_the_learned_potential": {"lattice_angstrom": [[0.0, 5.523, 0.0], [-4.783, -2.761, 0.0], [1.593, 0.932, 37.646]], "species": ["H", "H", "H", "H", "H", "H", "H", "H", "H", "Sc", "Sc", "Sc", "N", "N", "N", "Ga", "Ga", "Ga", "N", "N", "N", "Ga", "Ga", "Ga", "N", "N", "N", "Ga", "Ga", "Ga", "N", "N", "N", "Ga", "Ga", "Ga", "N", "N", "N", "Ga", "Ga", "Ga", "N", "N", "N", "Ga", "Ga", "Ga", "N", "N", "N", "Ga", "Ga", "Ga", "Ga", "Ga", "Ga", "N", "N", "N", "Sc", "N", "N", "N", "Sc", "Sc", "Sc", "H", "H", "H", "H", "H", "H", "Sc", "Sc", "Sc", "H", "H", "H", "H", "H", "H", "Sc", "Sc", "Sc", "H", "H", "H", "H", "H", "H", "Sc", "Sc", "Sc"], "cartesian_positions_angstrom": [[-1.592, 0.918, -14.617], [-3.186, -1.843, -14.617], [-4.78, 0.918, -14.617], [-4.778, 2.759, -13.412], [-1.589, 2.759, -13.412], [-3.183, -0.003, -13.412], [-4.776, -0.92, -12.635], [-1.587, 4.602, -12.635], [-3.182, 1.841, -12.635], [-4.776, 0.921, -12.459], [-1.588, 0.921, -12.458], [-3.182, -1.841, -12.458], [-1.589, 2.761, -10.79], [-3.184, 0.0, -10.79], [-4.778, -2.761, -10.79], [-1.589, -0.921, -10.021], [-3.183, 1.841, -10.021], [-4.777, -0.921, -10.021], [-1.59, 4.604, -8.115], [-3.185, 1.842, -8.115], [0.003, 1.843, -8.115], [-4.779, 2.764, -7.443], [-1.592, 2.763, -7.443], [-3.185, 0.001, -7.443], [-3.187, -0.0, -5.517], [0.002, 0.002, -5.517], [-1.594, 2.762, -5.517], [0.001, 1.843, -4.856], [-1.592, -0.919, -4.856], [-3.187, 1.841, -4.856], [0.0, 1.841, -2.917], [-1.594, -0.92, -2.917], [-3.188, 1.841, -2.917], [-3.188, 0.0, -2.277], [0.0, 0.0, -2.277], [-1.594, 2.761, -2.277], [-3.188, 0.0, -0.32], [0.0, 0.0, -0.32], [-1.594, 2.761, -0.32], [0.0, 1.841, 0.32], [-1.594, -0.92, 0.32], [-3.188, 1.841, 0.32], [0.0, 1.841, 2.277], [-1.594, -0.92, 2.277], [-3.188, 1.841, 2.277], [-3.188, 0.0, 2.917], [0.0, 0.0, 2.917], [-1.594, 2.761, 2.917], [-3.197, 0.001, 4.89], [0.003, 0.003, 4.889], [-1.598, 2.754, 4.888], [-0.004, 1.841, 5.49], [-1.599, -0.921, 5.592], [-3.191, 1.839, 5.49], [-3.001, -0.114, 7.919], [-0.209, 5.406, 7.906], [-1.602, 3.003, 7.901], [-3.193, 1.84, 7.564], [-0.009, 1.842, 7.566], [-1.604, -0.912, 9.112], [-1.598, -0.911, 11.3], [-3.06, -0.067, 12.545], [-0.14, -0.067, 12.546], [-1.599, 2.928, 12.545], [-1.598, 1.014, 13.478], [-4.715, 0.89, 13.479], [-3.264, -1.872, 13.48], [-3.194, 1.847, 14.596], [-0.005, 1.848, 14.596], [-1.6, -0.913, 14.601], [0.01, 3.686, 15.833], [-3.204, -1.837, 15.833], [-1.597, 0.947, 15.834], [-1.596, -0.908, 16.539], [-0.002, 1.853, 16.58], [-3.19, 1.853, 16.58], [-0.007, 0.006, 17.31], [-1.596, 2.776, 17.31], [-3.186, 0.006, 17.31], [-3.189, 1.85, 18.633], [-0.0, 1.85, 18.633], [-1.595, -0.911, 18.632], [-0.0, 0.011, 19.398], [-1.594, 2.774, 19.398], [-3.187, 0.011, 19.398], [-1.594, 0.93, 20.155], [-3.189, -1.832, 20.155], [0.0, 3.69, 20.155], [0.002, 0.009, 21.48], [-1.592, 2.77, 21.48], [-3.186, 0.009, 21.48], [-1.592, 0.931, 22.198], [-3.186, -1.83, 22.198], [0.003, 3.692, 22.198]]}, "structure_relaxed_in_r2scan": {"lattice_angstrom": [[0.0, 5.523, 0.0], [-4.783, -2.761, 0.0], [1.597, 0.928, 37.65]], "species": ["H", "H", "H", "H", "H", "H", "H", "H", "H", "Sc", "Sc", "Sc", "N", "N", "N", "Ga", "Ga", "Ga", "N", "N", "N", "Ga", "Ga", "Ga", "N", "N", "N", "Ga", "Ga", "Ga", "N", "N", "N", "Ga", "Ga", "Ga", "N", "N", "N", "Ga", "Ga", "Ga", "N", "N", "N", "Ga", "Ga", "Ga", "N", "N", "N", "Ga", "Ga", "Ga", "Ga", "Ga", "Ga", "N", "N", "N", "Sc", "N", "N", "N", "Sc", "Sc", "Sc", "H", "H", "H", "H", "H", "H", "Sc", "Sc", "Sc", "H", "H", "H", "H", "H", "H", "Sc", "Sc", "Sc", "H", "H", "H", "H", "H", "H", "Sc", "Sc", "Sc"], "cartesian_positions_angstrom": [[-1.594, 0.921, -14.63], [-3.188, -1.84, -14.63], [-4.782, 0.921, -14.63], [-4.782, 2.762, -13.429], [-1.594, 2.762, -13.429], [-3.188, 0.001, -13.429], [-4.782, -0.92, -12.592], [-1.594, 4.603, -12.592], [-3.188, 1.841, -12.592], [-4.783, 0.921, -12.547], [-1.594, 0.922, -12.547], [-3.188, -1.84, -12.548], [-1.592, 2.761, -10.761], [-3.186, -0.0, -10.761], [-4.78, -2.762, -10.761], [-1.592, -0.921, -10.049], [-3.186, 1.84, -10.049], [-4.78, -0.921, -10.049], [-1.592, 4.602, -8.103], [-3.186, 1.84, -8.103], [0.002, 1.84, -8.103], [-4.781, 2.761, -7.458], [-1.592, 2.761, -7.458], [-3.187, -0.0, -7.458], [-3.188, -0.0, -5.512], [0.001, -0.0, -5.512], [-1.593, 2.761, -5.512], [0.001, 1.841, -4.865], [-1.593, -0.921, -4.865], [-3.188, 1.841, -4.865], [0.0, 1.841, -2.917], [-1.594, -0.92, -2.917], [-3.188, 1.841, -2.917], [-3.188, 0.0, -2.277], [0.0, 0.0, -2.277], [-1.594, 2.761, -2.277], [-3.188, 0.0, -0.32], [0.0, 0.0, -0.32], [-1.594, 2.761, -0.32], [0.0, 1.841, 0.32], [-1.594, -0.92, 0.32], [-3.188, 1.841, 0.32], [0.0, 1.841, 2.277], [-1.594, -0.92, 2.277], [-3.188, 1.841, 2.277], [-3.188, 0.0, 2.917], [0.0, 0.0, 2.917], [-1.594, 2.761, 2.917], [-3.239, 0.023, 4.838], [-0.015, -0.003, 4.893], [-1.604, 2.754, 4.88], [-0.009, 1.832, 5.517], [-1.646, -0.908, 5.602], [-3.196, 1.846, 5.518], [-2.777, -0.19, 7.783], [0.168, 5.475, 8.283], [-1.426, 2.837, 8.093], [-3.039, 1.8, 7.592], [0.137, 1.799, 7.593], [-1.376, -0.966, 9.033], [-1.578, -0.924, 11.261], [-3.043, -0.078, 12.479], [-0.13, -0.079, 12.479], [-1.586, 2.923, 12.479], [-1.589, 1.011, 13.427], [-4.696, 0.876, 13.431], [-3.257, -1.88, 13.43], [-3.181, 1.845, 14.528], [0.006, 1.843, 14.528], [-1.587, -0.916, 14.557], [0.021, 3.678, 15.787], [-3.2, -1.844, 15.787], [-1.589, 0.944, 15.788], [-1.589, -0.914, 16.539], [0.005, 1.847, 16.579], [-3.184, 1.847, 16.579], [-0.001, 0.003, 17.302], [-1.59, 2.774, 17.302], [-3.179, 0.003, 17.303], [-3.184, 1.848, 18.62], [0.004, 1.848, 18.62], [-1.59, -0.913, 18.617], [0.002, 0.005, 19.358], [-1.589, 2.772, 19.358], [-3.181, 0.005, 19.359], [-1.59, 0.93, 20.125], [-3.186, -1.834, 20.125], [0.006, 3.688, 20.126], [0.003, 0.008, 21.44], [-1.591, 2.77, 21.44], [-3.184, 0.008, 21.44], [-1.592, 0.929, 22.148], [-3.186, -1.833, 22.148], [0.003, 3.69, 22.148]]}}], "notes_on_the_results": {"notes": ["in cell 1 one or more of the contact's atoms have at least four N neighbours, as in their nitride, which the mixed layer's thickness can miss; the barrier is that of this reacted interface", "in cell 1 the two interfaces together hold much more N than the semiconductor's formula gives, as the search could add and remove atoms; a real contact with less N to draw on could have another barrier", "the search could add or remove atoms at the chemical potentials given, as if from a reservoir, and the interface energy includes what that gained; had the two crystals been their only source, with pure elements left over, the same cells would give 1.87 J/m², or less if those elements reacted in turn"]}, "run_times": ["structure search with the learned potential PET-MAD, 2 runs (94 to 214 atoms): 395 to 905 s each on 16 vCPUs (Intel Xeon).", "r²SCAN relaxation in our DFT code (94 atoms): 472 s on 16 vCPUs (Intel Xeon).", "r²SCAN single point in our DFT code (94 atoms): 187 s on 16 vCPUs (Intel Xeon)."]}